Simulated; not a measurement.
{"formula": "Mg6NiO8", "space_group": "Fm-3m", "property": "refractive index and optical absorption", "method": {"name": "r²SCAN+U by independent particles, moved to HSE06's gap, without excitons, local fields, phonons or spin–orbit coupling", "program": "dft", "known_error": "In our test on pyrite, in which so large a shift was set by d levels, this method put the edge of absorption over 1 eV too high."}, "notes": ["The onsets share the error of HSE06's gap. In our tests on eight compounds of Cr, Fe, Co or Ni without moments, HSE06's gap was always wider than the measured one, by 0.5 to 2.3 eV, about as much as it lay above plain r²SCAN's.", "Coordinates of k are in the reciprocal axes of the conventional cell.", "The remaining notes are on the crystal's structure and ground state.", "In a compound of low-spin Fe, Co or Ni without moments, the gap in r²SCAN+U can be too wide as well as too narrow."], "caution": "Some of these results are doubtful; see the notes after them.", "values": {"refractive_index_at_long_wavelengths": 1.95, "electronic_permittivity": 3.81, "refractive_index_at_589_nm": 2.04, "abbe_number": 13, "onset_of_direct_absorption_at_1_per_μm_eV": 3.57, "onset_above_band_gap_eV": 0.38, "onset_of_direct_absorption_at_10_per_μm_eV": 3.67, "direct_absorption_at_589_nm_per_μm": 0, "efficiency_of_an_ideal_solar_cell_0.5_μm_thick_by_direct_absorption_percent": 0.9}, "structure": {"cell": {"a": 8.328}, "sites": [["Mg", "24d", 0, 0.25, 0.25], ["Ni", "4a", 0, 0, 0], ["O", "8c", 0.25, 0.25, 0.25], ["O", "24e", 0.2275, 0, 0]], "relaxed_in": "r²SCAN+U (U = 2.4 eV on Ni)", "starting_structure": "a calculated one from the Alexandria database"}, "ground_state": {"method": "r²SCAN+U", "program": "dft", "energy_above_hull_meV_per_atom": 0, "magnetic_order": "none"}, "notes_on_the_results": {"notes": ["The shift to HSE06's gap, of 1.15 eV, is probably set by d or f levels. It would then be false for the other transitions, and this spectrum far from the real one.", "Every transition is moved up by 1.15 eV, which makes the least direct gap 3.57 eV, as in HSE06. The band gap in HSE06 is 3.19 eV, and without phonons nothing is absorbed between the two.", "The transition across r²SCAN+U's least direct gap, at a point near k = (0.9, 0, 0), is weak: its Kane energy 2|p|²/m is 0.27 eV, as a mean over polarisations. That is summed over the 2 transitions within about 0.03 eV of the lowest. The first transition at that point whose mean Kane energy is 1 eV or more lies 1.18 eV higher.", "Up to 11 eV, the mean ε₂, smoothed, has peaks of 5.2 at 4.1 eV, 4.3 at 5.0 eV, 3.8 at 5.4 eV and 1.1 at 7.6 eV.", "Sunlight (AM1.5G) offers 1.1 mA/cm² above the band gap of 3.19 eV, of which a film 500 nm thick on a mirror, with no reflection at its front, absorbs 0.3. With only the radiative loss of a perfect absorber with that gap, a film's efficiency would be 0.9%. That counts only direct absorption. With so indirect a gap a real film also absorbs with a phonon's help, as silicon does, and could be far more efficient.", "If this gap lies between the filled and the empty d levels of Ni, HSE06 may overstate it, since in pyrite it sets such levels over 1 eV farther apart than GW does (Zhang and Jiang, 2021, Front. Chem. 9, 747972). The onsets would then be too high, and the index too low."]}, "run_times": {"this_property": ["HSE06 single point with band energies (15 atoms, 4×4×4 k-mesh, bands at 1 k-point): 14 s on 16 vCPUs (AMD EPYC).", "r²SCAN+U single point with independent-particle optics, 2 runs (15 atoms, 7×7×7 k-mesh): 6 s (1 k-point for the optics, 25 empty bands) and 2.4 min (42 empty bands) on 4 vCPUs (AMD EPYC).", "Together these used 14 vCPU-minutes."]}}